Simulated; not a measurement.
{"formula": "SnW3(PO4)6", "space_group": "P1", "property": "surface energy and band edges", "of": {"face": "(1 -1 1)", "terminations": ["O, with O at 0.21 Å and O at 1.05 Å beneath it as cut", "2 O, with O at 0.95 Å beneath it as cut"]}, "method": {"name": "r²SCAN+U (U = 3 eV on W) on a slab", "program": "dft", "known_error": "Magnets with a gap are untested, and on ten faces of other crystals ionisation energies were on average 0.8 eV too low in r²SCAN and 0.4 eV off in HSE06, and up to 1.7 and 1.1 too low. No slab in those tests had a U."}, "notes": ["The slab was started in the crystal's magnetic order, and no other was tried at the face.", "The band edges are the crystal's own, and leave out the face's states in the gap, which either side may hold.", "The moments are sizes, for each element's outermost atoms, however deep those lie. Each is within a sphere whose radius is about 0.4 of its atom's shortest bond, so a change in that bond at the face changes the value by that alone.", "The cut parts a slightly buckled plane of atoms, and a face that ends in the whole plane can have very different values.", "The cut breaks 3.9 W–O (1.96 to 1.99 Å) and 1.3 Sn–O (2.02 Å) bonds per nm², for the two new faces together.", "The slab's two sides differ, so its energy and stress are their means, and any pair of numbers is in the order of the terminations.", "The slab is bare and stoichiometric. A learned potential (PET-OMat) chose its cut and starting positions, from which r²SCAN+U relaxed it, with its middle held. A reconstruction may have been missed.", "The remaining notes are on the crystal's structure and ground state.", "The gap in r²SCAN+U may be too narrow, but a U on Mo or W can also open a gap in a crystal that is really a metal.", "The magnetic orders were compared without spin–orbit coupling, which is strong on W, and can change which is lowest.", "r²SCAN+U can choose the wrong magnetic order, or give one to a crystal that really has none.", "With a U, an order of the d orbitals can distort a crystal far more than it really does."], "caution": "Some of these results are doubtful; see the notes after them.", "structure": {"cell": {"a": 8.566, "b": 8.582, "c": 8.921, "alpha": 118.7, "beta": 90.19, "gamma": 119.73}, "sites": [["Sn", "1a", 0, 0, 0], ["W", "1a", 0.2922, 0.5876, 0.8714], ["W", "1a", 0.5013, 0.9992, 0.5053], ["W", "1a", 0.7828, 0.5795, 0.3591], ["P", "1a", 0.1051, 0.7911, 0.1826], ["P", "1a", 0.1808, 0.7939, 0.686], ["P", "1a", 0.3916, 0.5062, 0.1889], ["P", "1a", 0.6162, 0.508, 0.6873], ["P", "1a", 0.6749, 0.0721, 0.1796], ["P", "1a", 0.8945, 0.0743, 0.6809], ["O", "1a", 0.0192, 0.6751, 0.5205], ["O", "1a", 0.0891, 0.274, 0.7309], ["O", "1a", 0.1206, 0.968, 0.1692], ["O", "1a", 0.1419, 0.6496, 0.0135], ["O", "1a", 0.1767, 0.9601, 0.8554], ["O", "1a", 0.1854, 0.6267, 0.7033], ["O", "1a", 0.1948, 0.3221, 0.153], ["O", "1a", 0.2626, 0.8986, 0.3502], ["O", "1a", 0.3688, 0.9243, 0.6551], ["O", "1a", 0.3964, 0.5583, 0.0464], ["O", "1a", 0.4482, 0.7078, 0.3734], ["O", "1a", 0.4565, 0.5422, 0.7436], ["O", "1a", 0.4941, 0.9029, 0.016], ["O", "1a", 0.542, 0.4613, 0.1926], ["O", "1a", 0.5501, 0.2879, 0.6485], ["O", "1a", 0.6265, 0.0624, 0.3448], ["O", "1a", 0.6277, 0.5121, 0.5212], ["O", "1a", 0.739, 0.2902, 0.2188], ["O", "1a", 0.7453, 0.1202, 0.6626], ["O", "1a", 0.7992, 0.6759, 0.845], ["O", "1a", 0.8282, 0.0309, 0.1515], ["O", "1a", 0.8614, 0.8857, 0.4995], ["O", "1a", 0.8774, 0.029, 0.8277], ["O", "1a", 0.9148, 0.6399, 0.183]], "relaxed_in": "r²SCAN+U (U = 3 eV on W)", "starting_structure": "a calculated one from the Materials Project", "slab": {"atoms": 102, "thickness_A": 18.5, "surface_cell": {"a": 8.61, "b": 8.93, "gamma": 89.9}}}, "values": {"mean_surface_energy_J_per_m2": 0.96, "ionisation_energy_eV": [7.38, 7.17], "electron_affinity_eV": [5.97, 5.76], "empty_surface_states_below_conduction_bottom_eV": 0.29, "mean_tensile_surface_stress_averaged_over_directions_N_per_m": 1.6, "outer_atoms_move_out_from_slab_middle_A": [{"O": 0.11}, {"O": {"least": -0.06, "greatest": 0.1}}], "moment_within_spheres_of_topmost_atoms_μB": [{"W": 0.86}, {"W": 0.41}], "their_moment_within_spheres_in_the_crystal_μB": [{"W": 0.94}, {"W": 0.45}]}, "ground_state": {"method": "r²SCAN+U", "program": "dft", "energy_above_hull_meV_per_atom": 5, "magnetic_order": "ferromagnetic"}, "notes_on_the_results": {"notes": ["Those differ slightly, which adds to the error of any difference between the runs, and can by itself fail a check.", "The surface energy isn't converged with thickness, or else the two slabs' spins or orbitals are in different states: a thinner slab gives 1.04 J/m².", "A calculation of the band edges in HSE06 failed.", "In the slab's middle, the orbitals that have a U started from the crystal's own filling. Near its faces they went on from a thinner slab's, which had started from that too. The free atoms were slightly shaken. Some or all of the outer W ions ended in another filling than the crystal's. The outer ions' other fillings weren't searched, and one may lie lower.", "The values leave out spin–orbit coupling, which takes the crystal's gap from 1.41 to 1.28 eV, and can move both band edges.", "Another cut of this face, which the learned potential puts about as low or lower, wasn't calculated to the end or failed a check.", "The remaining notes are on the crystal's structure and ground state.", "The crystal's relaxation began in space group R3 with 34 atoms in the primitive cell, and didn't keep that symmetry."]}, "run_times": {"this_property": ["The learned potential PET-OMat, first guess at the structure, which DFT may not use (34 atoms): 17 s on 4 vCPUs (AMD EPYC).", "The learned potential PET-OMat, screening and relaxations of candidate slabs, 5 runs: from 3.0 min (at most 96 atoms, 1 face) to 14 min (at most 96 atoms, 7 faces) on 16 vCPUs, summing to 37 min.", "r²SCAN+U single point, 21 runs (spin-polarised): from 28 s (34 atoms, 36 k-points) to 30 min (102 atoms, 49 k-points, cell with vacuum) on 16 vCPUs, summing to 2.8 h.", "r²SCAN+U relaxation in a fixed cell, 11 runs (spin-polarised): from 73 s (34 atoms, 36 k-points, 8 steps) to 35 min (102 atoms, 25 k-points, cell with vacuum, 27 steps) on 16 vCPUs, summing to 75 min.", "r²SCAN+U single point with band energies, 2 runs (spin-polarised): 26 s (34 atoms, 3×3×3 k-mesh, bands at 1 k-point) and 5.9 min (102 atoms, 16 k-points, bands at 20 k-points, cell with vacuum) on 16 vCPUs (AMD EPYC).", "HSE06 single point with band energies, 2 runs (34 atoms, 3×3×3 k-mesh, bands at 5 k-points, spin-polarised): 2.1 to 2.8 min each on 32 vCPUs.", "PBEsol+U single point, 2 runs (34 atoms, 8 k-points, spin-polarised): 33 to 37 s each on 4 vCPUs (AMD EPYC).", "PBEsol+U search for the lowest filling of the orbitals (34 atoms, 8 k-points, spin-polarised, light settings): 6.1 min on 4 vCPUs (AMD EPYC).", "HSE06 single point, unfinished (68 atoms, 4 k-points, spin-polarised, cell with vacuum): 13 h on 16 vCPUs (AMD EPYC).", "r²SCAN+U relaxation in a fixed cell, with its SCF unconverged, 2 runs (68 atoms, 4 k-points, spin-polarised, cell with vacuum): 6.6 min and 19 min (3 steps) on 16 vCPUs (AMD EPYC).", "r²SCAN+U relaxation in a fixed cell, 2 runs (68 atoms, 4 k-points, spin-polarised, cell with vacuum): 88 min (21 steps) and 90 min (22 steps) on 32 vCPUs (AMD EPYC).", "r²SCAN+U relaxation in a fixed cell, 3 runs (68 atoms, spin-polarised, cell with vacuum): from 36 min (4 k-points, 25 steps) to 47 min (25 k-points, 5 steps) on 16 vCPUs (AMD EPYC), summing to 2.0 h.", "r²SCAN+U single point, 3 runs (49 k-points, spin-polarised, cell with vacuum): from 13 min (68 atoms) to 38 min (102 atoms) on 32 vCPUs, summing to 64 min.", "r²SCAN+U single point, 3 runs (102 atoms, 9 k-points, spin-polarised, cell with vacuum): 19 to 26 min each on 16 vCPUs (AMD EPYC), summing to 70 min.", "Together these used 468 vCPU-hours.", "These runs were for 6 cuts of its faces together."]}}